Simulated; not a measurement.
{"formula": "Bi2MnTiO6", "space_group": "R3", "property": "lattice thermal conductivity", "of": {"temperature_K": 600}, "method": {"name": "the phonons' Boltzmann equation with three-phonon, four-phonon and isotope scattering but none by spins, and wave-like tunnelling between branches, on forces from r²SCAN+U", "program": "The DFT code, phono3py 4.13 and FourPhonon 1.3, with our own scripts for the force constants", "known_error": "In our tests near 300 K, some in PBEsol, crystals that were too anharmonic for this method or had imaginary modes came out at 0.3 to 4 times the measured value."}, "notes": ["The crystal is taken as perfectly ordered, and any mixing of its elements on one kind of site, as in a solid solution, would usually lower the conductivity, and greatly if their masses differ widely.", "An element's sites are numbered in the order in which the structure lists them.", "Wavevectors q are in the reciprocal axes of the conventional cell.", "The vibrations are calculated without spin–orbit coupling, which can shift them with such heavy atoms.", "The remaining notes are on the crystal's structure and ground state.", "In our tests on oxides, the gap in r²SCAN with a U missed measured ones by 0.5 eV on average, and was about as often too wide as too narrow.", "With spin–orbit coupling a gap in r²SCAN+U is usually too narrow, so it needn't be nearer the real one than the gap without.", "r²SCAN+U can choose the wrong magnetic order, or give one to a crystal that really has none."], "caution": "Some of these results are doubtful; see the notes after them.", "values": {"conductivity_W_per_m_K": null}, "structure": {"cell": {"a": 5.677, "c": 14.164}, "sites": [["Bi", "3a", 0, 0, 0], ["Bi", "3a", 0, 0, 0.496], ["Mn", "3a", 0, 0, 0.7207], ["Ti", "3a", 0, 0, 0.2161], ["O", "9b", -0.0018, 0.5672, 0.9429], ["O", "9b", 0.0985, 0.3733, 0.7811]], "relaxed_in": "r²SCAN+U (U = 1.7 eV on Mn and 1.4 eV on Ti)", "starting_structure": "a calculated one from the Alexandria database"}, "ground_state": {"method": "r²SCAN+U", "program": "dft", "energy_above_hull_meV_per_atom": 22, "magnetic_order": "antiferromagnetic"}, "notes_on_the_results": {"notes": ["The conductivity isn't settled, since at 600 K the calculated widths of its phonons are on average 13.6% of their frequencies, and we trust this perturbation theory only up to 8%. The fitted force constants give no imaginary phonon.", "The solution itself came to 1.53 W/(m K), as a mean over directions. That and the figures below may be far off, and count as no values. In our tests, crystals that were too anharmonic mostly came out at 0.4 to 0.9 times their measured conductivities, but CuI at 4 times. The force constants were fitted to the forces in 70 randomly displaced supercells, with Born charges found by perturbation theory with PBEsol+U, on the crystal as relaxed in that, with a U of 3.9 eV on Mn.", "By direction, the solution came to 1.64 W/(m K) in the plane of a and b, and 1.32 along c.", "The forces are those of the antiferromagnetic state that was calculated, at 0 K. Its spins then have less symmetry than the crystal, so the fit averages the force constants over their domains, and misses the harmonic forces by 0.8%. Heat that the spins carry is left out, and so is their scattering of phonons. That scattering would lower the lattice's part, above all where the spins are disordered. In our test at 300 K, MnF₂, MnO and MnTe, and NiO and Fe₂O₃ with a U, came out at 0.7 to 1.4 times their measured conductivities, but Cr₂O₃ at 3.4 times.", "The heat capacity is 2.98 MJ/(m³ K). In displacements as large as classical thermal motion's, the cubic forces are 21% of the harmonic ones. The strongest bonds set that figure, which says little of a loosely held atom. Over all the modes, most of which carry little heat, the phonons' widths are on average 13.6% of their frequencies. Four-phonon collisions make 28% of the scattering of those that carry the heat.", "Half of the heat is carried by phonons below 40 cm⁻¹, and nine tenths below 221, in a spectrum that reaches 668. Half is carried by free paths of over 8.0 nm, in modes that hold 0.59% of the heat capacity. Half is carried by phonons that are faster than 2.2 km/s, and half by those that live longer than 2.8 ps. These medians follow whichever modes still carry the heat, so more scattering can raise them.", "By frequency, in steps of 50 cm⁻¹ from zero, the shares of the heat are 64, 18, 2, 4, 3, 2, 2 and 1%, with 4% above 400. By branch, counted from the lowest at each wavevector, the first 6 carry 21, 33, 22, 1, 3 and 4%, and the other 24 together 17%.", "These are the 8 modes with the largest shares of the heat on this mesh of 729 wavevectors, each with its number of equivalent wavevectors, its frequency, speed and lifetime, and their joint share: branch 3 at q = (1/9, 0, 0), ×6, 38 cm⁻¹, 4.8 km/s, 4.9 ps, 7.4%; branch 2 at q = (1/9, 0, 0), ×6, 18 cm⁻¹, 2.3 km/s, 16 ps, 5.8%; branch 2 at q = (1/9, 0, 1/3), ×6, 29 cm⁻¹, 2.5 km/s, 14 ps, 5.1%; branch 3 at q = (0, 0, 1/3), ×2, 35 cm⁻¹, 4.2 km/s, 10 ps, 4.5%; branch 2 at q = (0, 1/9, 1/3), ×6, 28 cm⁻¹, 2.4 km/s, 12 ps, 4.0%; branch 1 at q = (0, 1/9, 1/3), ×6, 27 cm⁻¹, 2.5 km/s, 7.7 ps, 2.8%; branch 3 at q = (1/9, 0, 1/3), ×6, 49 cm⁻¹, 3.9 km/s, 2.8 ps, 2.6%; branch 1 at q = (1/9, 0, 0), ×6, 14 cm⁻¹, 2.3 km/s, 7.0 ps, 2.3%. The modes nearest Γ also stand for the longer waves that the mesh misses, so their shares, and those of the lowest frequencies, depend on the mesh. The four-phonon rates are sampled at random, so the lifetime and share of a mode that is scattered mostly that way can be far off.", "It would be 19% higher without four-phonon scattering, the same with one isotope of each element, and the same by relaxation times, which treat every collision as resisting the flow. Tunnelling between modes gives 56% of it, or 0.85 W/(m K), which is left out of the shares of the heat above. Our own correction for the longest sound waves, which phono3py's mesh samples poorly, gives 7% of the conductivity. In grains of 100 nm, whose walls scatter every phonon, it is 1.45 W/(m K), or 95% as much. That includes 0.85 W/(m K) of tunnelling, which was calculated again with the walls' scattering added to the modes' widths. Of the heat in those grains, tunnelling aside, half is carried below 46 cm⁻¹ and nine tenths below 247, and the lowest three branches carry 72%. With tunnelling, the conductivity within such a grain is 1.56 W/(m K) along a, 1.56 along b and 1.22 along c. Tunnelling isn't calculated again for the mean values without four-phonon scattering and with one isotope of each element, but is held at 0.85 W/(m K).", "By the fitted force constants, the lowest optical mode at Γ is 83 cm⁻¹, moving the atoms mostly perpendicular to c, with 90% of its kinetic energy on Bi (47% on Bi1 and 44% on Bi2); and the lowest mode of the waves that double the cell, at q = (1/2, 0, 1/2), is 44 cm⁻¹, with 70% of its kinetic energy on Bi (58% on Bi1 and 12% on Bi2) and 19% on O (13% on O2). A mode can be low because its atoms are heavy, so these shares needn't show which atom is held most loosely.", "At 600 K its phonons are strongly damped. Heat then also shifts their frequencies, which is left out, and can change the value by a third or more.", "A separate calculation of its harmonic spectrum, by frozen waves, found no imaginary mode at its own wavevectors."]}, "run_times": {"this_property": ["Drawing of randomly displaced supercells: 3 s on 4 vCPUs (AMD EPYC).", "r²SCAN+U single point, 74 runs (spin-polarised): from 11 s (60 atoms, 6 k-points) to 2.3 min (100 atoms, 6 k-points) on 16 vCPUs, summing to 43 min.", "PBEsol+U single point (20 atoms, 32 k-points, spin-polarised): 19 s on 4 vCPUs (Intel Xeon).", "PBEsol+U single point (20 atoms, 168 k-points, spin-polarised): 17 s on 16 vCPUs (AMD EPYC).", "PBEsol+U relaxation (20 atoms, 32 k-points, spin-polarised, 8 steps): 16 s on 16 vCPUs (AMD EPYC).", "PBEsol+U single point with band energies, 3 runs (20 atoms, 168 k-points, spin-polarised): from 35 s (bands at 146 k-points) to 78 s (bands at 80 k-points) on 16 vCPUs, summing to 3.0 min.", "PBEsol+U DFPT permittivity and Born charges with their ground state (20 atoms, 75 k-points, further k-points of its own for the field's response, spin-polarised): 2.4 min on 16 vCPUs (Intel Xeon).", "phono3py and FourPhonon, phonon Boltzmann transport with three-phonon scattering and randomly sampled four-phonon processes, after a fit of force constants to given forces (10 atoms, 729 three-phonon q-points): 3.4 min on 16 vCPUs (AMD EPYC).", "Together these used 14 vCPU-hours."]}}